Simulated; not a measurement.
{"formula": "NH4Cl", "space_group": "P-43m", "property": "relaxed structure and ground state", "method": {"name": "PBEsol", "program": "dft", "in_general": "The crystal is relaxed with density functional theory in a plane-wave PAW code, using PBEsol, a GGA functional, with spin. DFT starts from a learned potential's guess (PET-MAD or PET-OMat) where that lies near the starting structure, and from the starting structure too where the guess goes far. A few collinear magnetic orders are tried wherever a moment survives, and the relaxation keeps the starting symmetry unless such an order lowers it. All this is at 0 K, for perfectly ordered crystals, without zero-point energy, spin–orbit coupling, a Hubbard U or long-range dispersion forces.", "caveats": ["At room temperature it is cubic, with its NH₄ ions in two orientations at random. This is the cubic form that it takes when cold, in which they all have the same."]}, "structure": {"cell": {"a": 3.783}, "sites": [["N", "1a", 0, 0, 0], ["H", "4e", 0.1598, 0.1598, 0.1598], ["Cl", "1b", 0.5, 0.5, 0.5]], "relaxed_in": "PBEsol", "starting_structure": "a calculated one from the Materials Project", "before_relaxation": {"space_group": "P-43m", "cell": {"a": 3.809}, "sites": [["N", "1a", 0, 0, 0], ["H", "4e", 0.1567, 0.1567, 0.1567], ["Cl", "1b", 0.5, 0.5, 0.5]]}}, "values": {"volume_Å3_per_atom": 9.02, "density_g_per_cm3": 1.64, "formation_energy_eV_per_atom": -0.698, "band_gap_eV": 5.12, "least_direct_gap_eV": 5.12, "magnetic_order": "none"}, "notes_on_the_results": {"notes": ["Relaxed NH₄Cl: space group P-43m, 6 atoms in the primitive cell, 9.02 Å³ per atom, 1.64 g/cm³", "Neighbours: N has 4 H at 1.05 Å. H has 1 N at 1.05 Å, and faces 1 Cl at 2.23 Å (N–H···Cl 180°). Cl has 4 H at 2.23 Å.", "The strongest bonds, judged by their lengths, form separate NH₄ groups and single Cl atoms, and the shortest contact between those is H–Cl at 2.23 Å. Between atoms other than H it is N–Cl at 3.28 Å.", "Formation energy: −0.698 eV per atom, from N₂ molecules, H₂ molecules and Cl₂ molecules.", "Magnetism: no moments survive from a start with parallel spins.", "Band gap (PBEsol): 5.12 eV, direct, at Γ."]}, "run_times": {"this_calculation": ["PBEsol single point (6 atoms, 256 k-points, spin-polarised): 6 s on 4 vCPUs (Intel Xeon).", "PBEsol relaxation, 2 runs (6 atoms): 5 s (256 k-points, 7 steps) and 5 s (686 k-points, 2 steps) on 4 vCPUs.", "PBEsol single point with band energies, 2 runs (6 atoms, 256 k-points): 4 s (bands at 3 k-points) and 6 s (bands at 72 k-points) on 4 vCPUs (Intel Xeon).", "Together these used 1.7 vCPU-minutes."]}}